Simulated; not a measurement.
{"formula": "La2Cu5Au5", "space_group": "Pmmm", "property": "Bader charges", "method": {"name": "r²SCAN, with Bader's analysis of the density", "program": "our DFT code", "known_error": "In our tests on over 100 crystals, our DFT code's and VASP's mean charges of an element differed by 0.01 e in the median, and by about 0.3 e at most, in perchlorates, where our DFT code's match a calculation with all the electrons."}, "notes": ["Sites are numbered by element in the order of the structure's list, and are given only where an element's atoms differ by 0.05 e or more.", "A Bader charge is not an oxidation state: in a salt it's usually smaller, and in an alloy it also counts how the atoms share the space.", "Our own script averages the atoms' charges, and gives any maximum of the density on a bond between two like atoms of a non-metal or metalloid to those atoms.", "Electrons between the atoms, as in an electride, count as an atom's unless the density has a maximum there.", "The values leave out spin–orbit coupling."], "structure": {"cell": {"a": 4.351, "b": 5.284, "c": 9.606}, "sites": [["La", "1a", 0, 0, 0], ["La", "1g", 0, 0.5, 0.5], ["Cu", "1d", 0.5, 0, 0.5], ["Cu", "4v", 0.5, 0.2488, 0.2595], ["Au", "1f", 0.5, 0.5, 0], ["Au", "2q", 0, 0, 0.333], ["Au", "2r", 0, 0.5, 0.1825]], "relaxed_in": "r²SCAN", "starting_structure": "a calculated one from the Alexandria database"}, "values": {"mean_charges_e": {"La": 1.67, "Cu": 0.04, "Au": -0.7}, "charges_of_unlike_sites_e": {"La1": 1.7, "La2": 1.64, "Cu1": -0.03, "Cu2": 0.05, "Au1": -0.64, "Au2": -0.78, "Au3": -0.66}, "mean_basin_volumes_Å3": {"La": 21.6, "Cu": 14.4, "Au": 21.1}}, "ground_state": {"method": "r²SCAN", "program": "our DFT code", "energy_above_hull_meV_per_atom": 78, "magnetic_order": "none"}, "run_times": {"this_property": ["Our DFT code, r²SCAN single point with Bader charges (12 atoms, 432 k-points): 21 s on 16 vCPUs (Intel Xeon)."]}}